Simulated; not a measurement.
{"formula": "In2Te5", "space_group": "Cc", "property": "lattice thermal conductivity", "of": {"temperature_K": 600}, "method": {"name": "the phonons' Boltzmann equation with three-phonon, four-phonon and isotope scattering, and wave-like tunnelling between branches, on forces from r²SCAN+rVV10", "program": "The DFT code, phono3py 4.13 and FourPhonon 1.3, with our own scripts for the force constants", "known_error": "In our test of r²SCAN+rVV10 near 300 K on 14 crystals of layers or chains, and none of molecules, it was typically a factor of 1.4 from the measured value, and mostly too high."}, "notes": ["The conductivity is a mean over directions, for the perfect lattice as it is at 0 K, whether or not that survives to this temperature.", "The force constants were fitted to the forces in 142 randomly displaced supercells, with Born charges found by perturbation theory with r²SCAN.", "The strongest bonds set the cubic forces' share, which says little of a loosely held atom.", "The carriers' medians are weighted by the heat that each mode carries, and that of the free path needn't be the product of the other two. These medians follow whichever modes still carry the heat, so more scattering can raise them.", "Branches are counted from the lowest at each wavevector.", "The phonons' mesh has 450 wavevectors, and a listed mode's share of the heat is that of all its equivalent wavevectors together. The modes nearest Γ also stand for the longer waves that the mesh misses, so their shares, and those of the lowest frequencies, depend on the mesh. The four-phonon rates are sampled at random, so the lifetime and share of a mode that is scattered mostly that way can be far off.", "Tunnelling between branches is in the conductivity, and is left out of the shares of the heat and of the medians.", "The grains' walls are taken to scatter every phonon.", "An element's sites are numbered in the order in which the structure lists them.", "Wavevectors q are in the reciprocal axes of the conventional cell.", "The values leave out spin–orbit coupling.", "The remaining notes are on the crystal's structure and ground state.", "Without spin–orbit coupling, a narrow gap in r²SCAN+rVV10 of a compound of Sb, Te, Hg or Tl can be too wide as well as too narrow."], "caution": "Some of these results are doubtful; see the notes after them.", "values": {"conductivity_W_per_m_K": 0.69, "conductivity_by_axis_W_per_m_K": {"a": 1.4, "b": null, "c": null}, "isotopically_pure_conductivity_W_per_m_K": 0.69, "conductivity_in_100_nm_grains_W_per_m_K": 0.59, "frequency_below_which_heat_is_carried_in_100_nm_grains_cm-1": {"50%": 29, "90%": 68}, "percent_of_heat_by_the_lowest_three_branches_in_100_nm_grains": 47, "lattice_thermal_diffusivity_mm2_per_s": 0.59, "isochoric_heat_capacity_MJ_per_m3_K": 1.17, "heat_carriers": {"median_free_path_nm": 9.5, "median_speed_km_per_s": 1.2, "median_lifetime_ps": 8.8, "percent_of_heat_capacity_that_carries_half_the_heat": 2.2}, "frequency_below_which_heat_is_carried_cm-1": {"50%": 25, "90%": 65}, "percent_of_heat_by_frequency_cm-1": {"0 to 10": 9, "10 to 20": 27, "20 to 30": 23, "30 to 40": 13, "40 to 50": 7, "50 to 60": 8, "60 to 70": 5, "70 to 80": 2, "80 to 90": 1, "over 90": 4}, "percent_of_heat_by_branch": {"1": 18, "2": 20, "3": 15, "4": 7, "5": 6, "6": 2, "7 to 42": 31}, "modes_that_carry_the_most_heat": [{"branch": 3, "at": "q = (1/15, 0, 0)", "equivalent_wavevectors": 2, "frequency_cm-1": 15, "speed_km_per_s": 2.8, "lifetime_ps": 33, "percent_of_heat": 2.8}, {"branch": 2, "at": "q = (0, 1/3, 0)", "equivalent_wavevectors": 2, "frequency_cm-1": 9, "speed_km_per_s": 1.3, "lifetime_ps": 66, "percent_of_heat": 1.8}, {"branch": 1, "at": "q = (1/15, 0, 0)", "equivalent_wavevectors": 2, "frequency_cm-1": 7, "speed_km_per_s": 1.3, "lifetime_ps": 88, "percent_of_heat": 1.7}, {"branch": 3, "at": "q = (1/15, 1/3, 0)", "equivalent_wavevectors": 4, "frequency_cm-1": 21, "speed_km_per_s": 2.3, "lifetime_ps": 13, "percent_of_heat": 1.6}, {"branch": 3, "at": "q = (0, 0, 1/5)", "equivalent_wavevectors": 2, "frequency_cm-1": 10, "speed_km_per_s": 2.1, "lifetime_ps": 38, "percent_of_heat": 1.6}, {"branch": 3, "at": "q = (1/15, 0, −1/5)", "equivalent_wavevectors": 2, "frequency_cm-1": 17, "speed_km_per_s": 2.5, "lifetime_ps": 22, "percent_of_heat": 1.4}, {"branch": 3, "at": "q = (0, 1/3, 0)", "equivalent_wavevectors": 2, "frequency_cm-1": 15, "speed_km_per_s": 2.2, "lifetime_ps": 18, "percent_of_heat": 1.4}, {"branch": 2, "at": "q = (0, 1/3, 1/5)", "equivalent_wavevectors": 4, "frequency_cm-1": 11, "speed_km_per_s": 1.2, "lifetime_ps": 32, "percent_of_heat": 1.1}], "heat_capacity_weighted_anharmonic_linewidth_percent_of_frequency": 5.0, "that_linewidth_without_four_phonon_scattering_percent": 3.2, "cubic_forces_at_classical_thermal_displacements_percent_of_harmonic": 29, "four_phonon_percent_of_heat_carrying_phonons_scattering": 19, "tunnelling_percent_of_conductivity": 14}, "structure": {"cell": {"a": 4.333, "b": 16.617, "c": 13.64, "beta": 91.17}, "sites": [["In", "4a", 0, 0.0026, 0], ["In", "4a", 0.0111, 0.3845, 0.1692], ["Te", "4a", 0.0116, 0.0102, 0.7115], ["Te", "4a", 0.024, 0.3065, 0.5897], ["Te", "4a", 0.4674, 0.3408, 0.4366], ["Te", "4a", 0.4879, 0.2701, 0.7404], ["Te", "4a", 0.4957, 0.1026, 0.458]], "relaxed_in": "r²SCAN+rVV10", "starting_structure": "a calculated one from the Materials Project"}, "ground_state": {"method": "r²SCAN+rVV10", "program": "dft", "energy_above_hull_meV_per_atom": 0, "magnetic_order": "none"}, "notes_on_the_results": {"notes": ["The lowest value by direction isn't settled, since much of it is tunnelling between modes, which this method overestimates across weakly bound layers or chains. So only the highest counts as a value.", "The conductivity would be 25% higher without four-phonon scattering, and 4% lower in the relaxation-time approximation.", "Our own correction for the longest sound waves, which phono3py's mesh samples poorly, gives 9% of the conductivity.", "Tunnelling isn't calculated again for the mean values without four-phonon scattering, with one isotope of each element and in grains, but is held at 0.09 W/(m K).", "By the fitted force constants, the lowest optical mode at Γ is 18 cm⁻¹, moving the atoms mostly along a, with 65% of its kinetic energy on Te (19% on Te1 and 18% on Te5) and 35% on In (18% on In2 and 17% on In1); and the lowest mode of the waves that double the cell, at q = (0, 0, 1/2), is 12 cm⁻¹, with 69% of its kinetic energy on Te (16% on Te5 and 16% on Te1) and 31% on In (15% on In1 and 15% on In2). Under 40 cm⁻¹ the fit can be off by tens of cm⁻¹, and can hide a weak instability.", "At 600 K its phonons are strongly damped. Heat then also shifts their frequencies, which is left out, and can change the value by a third or more.", "A separate calculation of its harmonic spectrum, by frozen waves, found no imaginary mode at its own wavevectors."]}, "run_times": {"this_property": ["Drawing of randomly displaced supercells: 2 s on 4 vCPUs (AMD EPYC).", "r²SCAN+rVV10 single point, 146 runs: from 12 s (70 atoms, 2 k-points) to 2.5 min (70 atoms, 12 k-points) on 16 vCPUs, summing to 1.9 h.", "r²SCAN DFPT permittivity and Born charges with their ground state (14 atoms, 81 k-points, 300-point k-mesh for the density and further k-points of its own for the field's response): 7.0 min on 16 vCPUs (AMD EPYC).", "phono3py and FourPhonon, phonon Boltzmann transport with three-phonon scattering and randomly sampled four-phonon processes, after a fit of force constants to given forces (14 atoms, 450 three-phonon q-points): 6.9 min on 16 vCPUs (AMD EPYC).", "Together these used 35 vCPU-hours."]}}